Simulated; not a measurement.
{"property": "adsorption energy", "adsorbate": "Ru(dmbd)(CO)3", "adsorbate_name": "tricarbonyl(2,3-dimethylbutadiene)ruthenium", "adsorbate_formula": "C9H10O3Ru", "surface": "bare β-Mo₂N(001)", "series": ["Adsorption of compounds of Ru on bare β-Mo₂N(001), changing the ligands"], "definition": "The energy of the slab with one adsorbate, less those of the relaxed clean slab and the free adsorbate, so that a negative one means binding. It has no zero-point, thermal or spin–orbit term.", "method": "Plane-wave PAW DFT, with a dipole correction and Gaussian smearing of 0.2 eV, extrapolated to none. r²SCAN+rVV10 relaxed the slabs at a cutoff of 570 eV with a shifted 2×2 mesh, and their energies are single points with a Γ-centred 3×3 mesh. rev-vdW-DF2 and vdW-DF2 each relaxed the lowest structure and its references again, with no search of its own (so a looser form may be lower in it) and with the slab scaled to its own lattice, at 510 eV (570 for vdW-DF2). The free adsorbate is in a box, at Γ with 0.01 eV of smearing, relaxed from a conformer that the learned potential OrbMol chose. The DFT code's cutoffs are the middle of a smooth edge, and its single points have its search for lower electronic states. The slab's runs have no spin, though r²SCAN+rVV10 would lower the clean one's free energy at this smearing by 0.04 eV by making it magnetic, which is probably an artefact.", "slab": "The slab was cut from the bulk crystal, with 4 atomic layers. The lowest 2 are held at the bulk's places. The best arrangements from annealing with the learned potential PET-MAD-S were at most 0.01 eV lower in DFT. Its cell has 64 Mo and 32 N, and one adsorbate on one side, which is 0.69 per nm².", "search": "The learned potential PET-MAD with D3 and another learned potential proposed poses from 240 starts and 48 further moves. DFT took a few steps in 14 trials, and went on to relax 5. The search was for the whole molecule, and didn't look for its reactions, whose products may lie much lower. A further search with PET-MAD, from 80 more starts, let the molecule's ligands slip on its metal, and DFT's trials include its best whole poses. Starts were put in contact, so a barrier may lie between the gas and a structure here.", "known_errors": "Against 5 measured energies of small molecules on RuO₂, IrO₂ and TiN, r²SCAN+rVV10 failed our check. It missed them by 0.47 eV on average (41% of their mean), mostly binding too strongly. The other methods' errors in the energies were 31% in rev-vdW-DF2, 17% in vdW-DF2 and 36% in RPBE. None of those adsorbates had Ru. Against the RPA on its own structures, on Cu, Ru, Mo and TiN, r²SCAN+rVV10 bound molecules more strongly by 0.42 eV on average (44%, in 38 cases), and atoms and radicals by 0.45 eV (12%, in 17). rev-vdW-DF2 did so by 21% and 13%. In 70 random cases, two searches that were at least as thorough as this one differed by over 0.05 eV in five (by up to 1.2 eV, or about 50%), and in a sixth only one of them found a minimum with the molecule whole. So a lower structure is missed in a few per cent or more. In 25 cases, 1.3 to 2 times the area moved the energy by 0.02 eV on average (1%), and 0.19 at most. On ten metallic faces two more held layers moved CO's and O's energies by 0.06 eV on average (2%), and by 0.13 at most.", "notes": ["A ligand has slipped or loosened, so that 5 of the molecule's 7 Ru–C bonds are still near a normal length.", "The energies here count from a higher, metastable form."], "doubts": ["Some of these results are doubtful; see the notes after them."], "adsorption_energy_eV": {"r²SCAN+rVV10": -3.98, "rev-vdW-DF2": -3.47, "vdW-DF2": -1.74}, "agreement": "The 3 functionals agree on the sign. They span 2.24 eV, or 56% of r²SCAN+rVV10's value.", "in_r²SCAN+rVV10": {"geometry": {"about": "A bond here is a distance within 0.4 Å of the sum of two covalent radii, or 0.3 Å with H.", "binding": "Its Ru is bonded to 1 Mo and 1 N of the surface; 3 of its C are each bonded to 2 Mo of the surface; 2 of its O are each bonded to 2 Mo of the surface; 2 of its H are each bonded to 1 Mo of the surface; 1 of its C is bonded to 1 Mo of the surface. Within the adsorbate 2 Ru–C bonds opened.", "bonds_to_the_surface": {"adsorbate Ru (which had bonds to 7 C) to surface Mo (which had 2 N among its neighbours)": {"ang": [2.62], "bond_index_ICOBI": [0.28]}, "adsorbate C (which had bonds to 1 O and 1 Ru) to surface Mo (which had 3 N among its neighbours)": {"ang": [2.12, 2.19], "bond_index_ICOBI": [0.7, 0.61]}, "adsorbate C (which had bonds to 1 O and 1 Ru) to surface Mo (which had 2 N among its neighbours)": {"ang": [2.2, 2.27], "bond_index_ICOBI": [0.54, 0.45]}, "adsorbate O (which had bonds to 1 C) to surface Mo (which had 3 N among its neighbours)": {"ang": [2.14, 2.15], "bond_index_ICOBI": [0.4, 0.36]}, "adsorbate C (which had bonds to 1 C, 2 H and 1 Ru) to surface Mo (which had 2 N among its neighbours)": {"ang": [2.26], "bond_index_ICOBI": [0.51]}, "adsorbate C (which had bonds to 1 C, 2 H and 1 Ru) to surface Mo (which had 3 N among its neighbours)": {"ang": [2.45], "bond_index_ICOBI": [0.24]}, "adsorbate O (which had bonds to 1 C) to surface Mo (which had 2 N among its neighbours)": {"ang": [2.38, 2.38], "bond_index_ICOBI": [0.22, 0.23]}, "adsorbate Ru (which had bonds to 7 C) to surface N (which had bonds to 5 Mo)": {"ang": [2.36], "bond_index_ICOBI": [0.17]}}, "height_of_its_lowest_C_over_the_outermost_Mo_and_N_ang": 1.11, "its_most_changed_bonds_free_and_adsorbed_ang": {"Ru–C": [[2.202, 3.899], [2.213, 3.281], [2.214, 2.476], [1.91, 2.013]], "C–O": [[1.144, 1.338], [1.147, 1.327], [1.146, 1.157]], "C–H": [[1.084, 1.143], [1.09, 1.115], [1.083, 1.1], [1.094, 1.1]]}, "largest_move_in_the_slab_but_for_H_ang": {"N": 0.19}, "shortest_distance_to_its_periodic_images_ang": 3.72}, "parts_of_the_energy_eV": {"straining_the_slab": 1.24, "straining_the_adsorbate": 7.44, "between_its_periodic_images_without_the_slab": -0.05, "joining_the_two_in_those_shapes": -12.61}, "rVV10's_term_within_the_whole_eV": -1.26, "bader_charges_e": {"net_on_the_adsorbate's_atoms": -2.56, "at_its_closest_bonds_before_and_after": {"adsorbate C (which had bonds to 1 O and 1 Ru)": [1.01, -0.01], "adsorbate C (which had bonds to 1 C, 2 H and 1 Ru)": [-0.16, -0.35], "adsorbate O (which had bonds to 1 C)": [-1.19, -1.19], "adsorbate Ru (which had bonds to 7 C)": [0.87, 0.74]}}, "dipole_of_the_free_adsorbate_debye": 3.46, "work_function_clean_and_covered_eV": [3.79, 4.02], "d_band_centre_of_the_clean_site_from_the_fermi_level_eV": {"Mo": -0.34}, "other_relaxed_structures": [{"binding": "Its Ru is bonded to 1 Mo of the surface; 2 of its C are each bonded to 2 Mo of the surface; 2 of its O are each bonded to 2 Mo of the surface; 1 of its O is bonded to 1 Mo of the surface.", "closest_bonds": ["adsorbate Ru (which had bonds to 7 C) to surface Mo (which had 2 N among its neighbours), 2.77 Å", "adsorbate C (which had bonds to 1 O and 1 Ru) to surface Mo (which had 3 N among its neighbours), 2.12 Å"], "energy_from_the_same_zero_eV": -3.52}, {"binding": "2 of its C are each bonded to 2 Mo of the surface; 2 of its O are each bonded to 1 Mo of the surface; 1 of its C is bonded to 1 Mo of the surface; 1 of its H is bonded to 1 Mo of the surface.", "closest_bonds": ["adsorbate C (which had bonds to 1 O and 1 Ru) to surface Mo (which had 3 N among its neighbours), 1.99 Å", "adsorbate C (which had bonds to 1 O and 1 Ru) to surface Mo (which had 2 N among its neighbours), 2.02 Å"], "energy_from_the_same_zero_eV": -3.45}, {"binding": "It is split into C8H10O2Ru (bonded to the surface's Mo and N) and CO (bonded to the surface's Mo). Within the adsorbate 1 Ru–C bond opened.", "energy_from_the_same_zero_eV": -3.9}], "structure": {"about": "In Å, from the slab's nearest atom, with z along the outward normal.", "cell_ang": [[12.014, 0.0, 0.0], [0.0, 12.014, 0.0], [0.0, 0.0, 27.0]], "adsorbate": ["Ru 5.07 -2.28 2.19", "C 1.57 -0.59 1.78", "C 1.80 -1.99 2.25", "C 0.51 -2.74 2.56", "C 2.83 -2.20 3.25", "C 2.75 -3.45 4.09", "C 3.76 -1.21 3.63", "H 0.49 -0.31 1.98", "H 2.08 0.17 2.38", "H -0.34 -2.46 1.89", "H 0.60 -3.82 2.61", "H 0.09 -2.39 3.52", "H 2.65 -4.36 3.49", "H 1.87 -3.40 4.75", "H 3.63 -3.56 4.73", "H 4.22 -1.31 4.61", "H 3.65 -0.19 3.29", "C 4.47 -3.95 1.24", "O 4.46 -5.22 1.61", "C 5.96 -3.06 3.56", "O 6.55 -3.58 4.40", "C 6.74 -1.59 1.31", "O 8.05 -1.68 1.57"], "nearest_atoms_of_the_slab": ["Mo 0.00 0.00 0.00", "Mo -0.14 -2.96 -0.11", "Mo 5.96 -0.08 0.04", "Mo 8.69 -2.98 0.00", "Mo 5.70 -5.94 0.01", "Mo 2.80 -3.06 0.15", "Mo 5.84 -3.02 -0.21", "Mo 2.71 0.00 -0.08", "N 4.22 -1.39 0.17", "Mo 2.91 -5.94 -0.05", "Mo 8.79 -0.09 -0.04", "N -1.64 -1.49 0.12", "N 1.27 -4.58 0.32", "N 4.33 -7.56 0.24", "N 1.29 1.66 0.22", "N 7.35 -4.59 0.24", "Mo 4.23 -4.58 -1.84", "Mo 7.44 -1.38 -1.85", "N 7.36 1.55 0.32", "Mo -0.21 -6.02 -0.01", "Mo 1.32 -1.47 -1.80", "N 2.83 -2.98 -1.95", "N 5.83 0.03 -2.01", "Mo 2.86 3.01 -0.04"]}}, "as_the_other_functionals_relaxed_it": {"rev-vdW-DF2": {"lattice_longer_by_percent": 0.3, "bond_from_its_Ru_to_Mo_ang": 2.63}, "vdW-DF2": {"lattice_longer_by_percent": 2.9, "binding": "Its Ru is bonded to 1 Mo and 1 N of the surface; 3 of its C are each bonded to 2 Mo of the surface; 2 of its O are each bonded to 2 Mo of the surface. Within the adsorbate 3 Ru–C bonds opened.", "bond_from_its_Ru_to_Mo_ang": 2.75}}, "orbital_levels_from_the_vacuum_eV": {"about": "An empty level within 1.2 eV of the vacuum is left out.", "r²SCAN+rVV10": {"free_adsorbate": {"highest_filled": -5.77, "lowest_empty": -1.55}}}, "notes_on_the_results": {"doubts": ["It counts as whole, but has 2 Ru–C bonds stretched by over 18%, and so has gone part of the way to a reaction."]}, "runs_below": "They are those on the slab with its adsorbate, and any that ran out of memory. The references' had like inputs, and are left out with their warnings. The first steps were stopped after six on purpose, which the DFT code can call a failure.", "run_times": ["relaxations with a learned potential, and not DFT (119 atoms): 50 s on one shared H100.", "search for poses with the learned potential PET-MAD-S 1.6.0 and D3, 2 runs (119 atoms): 1,339 to 1,984 s each on 16 vCPUs (AMD EPYC).", "r²SCAN+rVV10 first steps from several poses in the DFT code, 4 runs (119 atoms): 729 to 2,445 s each on 8 vCPUs (AMD EPYC, Intel Xeon).", "r²SCAN+rVV10 relaxation, 7 runs (119 atoms): 470 to 2,564 s each on 8 vCPUs (AMD EPYC, Intel Xeon).", "r²SCAN+rVV10 single point, 4 runs (119 atoms): 439 to 739 s each on 16 vCPUs (AMD EPYC, Intel Xeon).", "rev-vdW-DF2 relaxation (119 atoms): 491 s on 8 vCPUs (Intel Xeon).", "rev-vdW-DF2 single point (119 atoms): 298 s on 16 vCPUs (Intel Xeon).", "vdW-DF2 relaxation (119 atoms): 1,978 s on 8 vCPUs (Intel Xeon).", "vdW-DF2 single point (119 atoms): 176 s on 16 vCPUs (Intel Xeon)."]}